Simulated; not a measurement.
{"formula": "Rh2S3", "space_group": "Pbcn", "property": "each d shell's own U and V, and the gap and moments with them", "method": {"name": "linear response for U and V in r²SCAN, starting from the crystal as relaxed in r²SCAN", "program": "dft", "settings": {"element": "Rh"}, "run_in": "r²SCAN+U+V", "as_run": ["The DFT code calculated U and V by linear response in r²SCAN, without spin and with no atom moved, and repeated that until they were self-consistent."], "by_quantity": ["band gap: r²SCAN with its own U and V"], "in_general": "U, the repulsion within a d shell, and V, that with the ligands' p shells, come from their occupations' response to shifted levels, self-consistently in r²SCAN, on the ground state's structure and magnetic order. A U belongs to its functional and orbitals, here the 2+ ions'. Gaps missed measured ones by 0.4 eV on average in chlorides, bromides and chalcogenides, and 1 in oxides. MnF₂'s is over 3 eV too narrow. The DFT code calculates the states, their responses and each U and V. Our own scripts take means, gaps and orbitals' shares from its outputs, and the middle of any V that it gives only as a range.", "caveats": ["U and V are calculated, but the orbitals on which they act were chosen here partly for giving gaps nearer to some measured ones, perhaps including this crystal's."]}, "notes": ["The DFT code calculated U and V by linear response in r²SCAN, without spin and with no atom moved, and repeated that until they were self-consistent."], "structure": {"cell": {"a": 8.513, "b": 6.005, "c": 6.163}, "sites": [["Rh", "8d", 0.1064, 0.2487, 0.0327], ["S", "4c", 0, 0.548, 0.25], ["S", "8d", 0.1515, 0.1092, 0.3935]], "relaxed_in": "r²SCAN", "starting_structure": "a measured one from the Crystallography Open Database"}, "values": {"mean_U_by_linear_response_in_r²SCAN_in_eV": 5.8, "mean_V_to_the_ligands_by_linear_response_in_r²SCAN_in_eV": 0.54, "band_gap_by_r²SCAN+U+V_in_eV": 1.07, "band_gap_by_r²SCAN+U_with_its_own_U_and_no_V_in_eV": 0.99, "largest_moment_of_an_atom_by_r²SCAN+U+V_in_μB": 0}, "notes_on_the_results": {"notes": ["U: Rh 5.80 eV. V: Rh–S 0.61 eV at 2.31 Å and 0.47 eV at 2.42 Å, with 0.48 to 0.60 eV at lengths between.", "Raising the d levels of one Rh atom drives electrons out of its shell at 0.328 per eV with the potential held, and at 0.119 once the other electrons have responded. U is roughly the difference of those two rates' reciprocals.", "Occupations of the natural d orbitals, out of 1: Rh, 7.84 electrons, 0.96 × 3, 0.53, 0.50 of each spin.", "Band gap: U and V give 1.07 eV, the same U alone gives 0.99 eV, and plain r²SCAN gives 0.45 eV.", "Within 0.3 eV of the k-mesh's band edges, the valence band is 88% S p and 9% Rh d, and the conduction band 65% Rh d and 25% S p. Here d is counted on the 2+ ions' orbitals."]}, "run_times": {"this_calculation": ["r²SCAN+U+V self-consistent Hubbard parameters by DFPT with ground states and bands (20 atoms, 2×2×2 k-mesh, 2-point q-mesh): 3.5 min on 16 vCPUs (AMD EPYC)."]}}